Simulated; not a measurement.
{"formula": "C12H16N2O5", "space_group": "P-1", "property": "band gap", "method": {"name": "HSE06, without phonons or spin–orbit coupling, but for the values that name the coupling", "program": "dft", "known_error": "In our tests on crystals of molecules or rare-gas atoms, HSE06's gap was 2 to 4.6 eV narrower than our G₀W₀'s and 3.8 narrower than one measured band gap, though 0.3 above one edge of absorption."}, "notes": ["Coordinates of k are in the reciprocal axes of the conventional cell."], "structure": {"cell": {"a": 4.905, "b": 5.129, "c": 23.793, "alpha": 91.39, "beta": 91.31, "gamma": 95.13}, "sites": [["C", "2i", 0.0514, 0.4329, 0.0988], ["C", "2i", 0.0636, 0.2411, 0.2932], ["C", "2i", 0.0609, 0.9013, 0.9807], ["C", "2i", 0.0867, 0.0111, 0.5271], ["C", "2i", 0.0772, 0.9779, 0.7978], ["C", "2i", 0.1122, 0.7757, 0.7538], ["C", "2i", 0.1394, 0.4082, 0.6698], ["C", "2i", 0.1486, 0.2179, 0.0626], ["C", "2i", 0.2361, 0.768, 0.5353], ["C", "2i", 0.3119, 0.5989, 0.7575], ["C", "2i", 0.3255, 0.4129, 0.7147], ["C", "2i", 0.4425, 0.7813, 0.5831], ["H", "2i", 0.0453, 0.959, 0.4372], ["H", "2i", 0.0888, 0.5998, 0.543], ["H", "2i", 0.1384, 0.7455, 0.0054], ["H", "2i", 0.1464, 0.2641, 0.6359], ["H", "2i", 0.1654, 0.6602, 0.1629], ["H", "2i", 0.2194, 0.1057, 0.2987], ["H", "2i", 0.2366, 0.9973, 0.9593], ["H", "2i", 0.2344, 0.184, 0.5264], ["H", "2i", 0.2191, 0.069, 0.0904], ["H", "2i", 0.272, 0.416, 0.3853], ["H", "2i", 0.2661, 0.194, 0.8621], ["H", "2i", 0.3341, 0.3026, 0.0424], ["H", "2i", 0.3386, 0.7135, 0.497], ["H", "2i", 0.4511, 0.6028, 0.7937], ["H", "2i", 0.4761, 0.9947, 0.8247], ["H", "2i", 0.4766, 0.2714, 0.7156], ["O", "2i", 0.1456, 0.9208, 0.199], ["O", "2i", 0.1587, 0.4619, 0.9101], ["O", "2i", 0.2236, 0.5022, 0.1415], ["O", "2i", 0.4063, 0.4202, 0.419], ["O", "2i", 0.4675, 0.9515, 0.6202], ["N", "2i", 0.0504, 0.4209, 0.334], ["N", "2i", 0.2862, 0.0457, 0.8334]], "relaxed_in": "r²SCAN+rVV10", "starting_structure": "a measured one from the Crystallography Open Database"}, "values": {"band_gap_eV": 4.44, "gap_type": "indirect", "valence_top_at": "zone-boundary point k = (0.5, −0.5, 0)", "conduction_bottom_at": "zone-boundary point k = (0.5, 0, 0)", "least_direct_gap_eV": 4.49, "least_direct_gap_at": "zone-boundary point k = (0.5, 0, 0)", "band_gap_with_spin_orbit_eV": 4.44}, "ground_state": {"method": "r²SCAN+rVV10", "program": "dft", "energy_above_hull_meV_per_atom": 138, "band_gap_eV": 3.18, "magnetic_order": "none"}, "notes_on_the_results": {"notes": ["Spin–orbit coupling doesn't change the gap in r²SCAN on this structure, and so is taken not to change HSE06's.", "The remaining notes are on the crystal's structure and ground state.", "Its volume ends 7% smaller than in the measured structure from which it began. The calculation leaves out thermal and zero-point expansion."]}, "run_times": {"this_property": ["HSE06 single point with band energies (70 atoms, 16 k-points, bands at 5 k-points): 34 s on 32 vCPUs (Intel Xeon).", "r²SCAN single point, 2 runs (70 atoms): 11 s (72 k-points) and 14 s (25 k-points) on 16 vCPUs.", "r²SCAN single point with band energies, 2 runs (70 atoms, 25 k-points): 33 s (bands at 44 k-points) and 34 s (bands at 74 k-points) on 16 vCPUs (Intel Xeon).", "r²SCAN+SOC single point with band energies (70 atoms, 25 k-points, with a search for the band edges over many further k-points): 44 s on 16 vCPUs (Intel Xeon).", "Together these used 54 vCPU-minutes.", "Of these, the runs added for a study of the band edges with spin–orbit coupling (methods run: r²SCAN, r²SCAN+SOC) used 36 vCPU-minutes.", "A calculation may also rest on runs that weren't added for it."]}}